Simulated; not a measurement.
{"formula": "Sc2Se3", "space_group": "Fddd", "property": "point defect", "of": {"defect": "interstitial Se"}, "method": {"name": "DD-RSH-CAM supercell at one k-point, with the atoms held where r²SCAN left them after a search in PBEsol, and corrected for its size", "program": "VASP 6.6.1, with our DFT code for the band gap and the permittivities, and pydefect 0.10.1 for the correction", "known_error": "This sort of defect wasn't checked systematically, but donors' levels deeper than 0.1 eV were 0.4 eV from measured ones on average, and anion vacancies' 0.2 eV."}, "notes": ["Charges from 0 to −2 were calculated, in a supercell of 60 atoms whose images lie 10.9 Å apart. There, at one mean-value k-point, away from Γ, VASP relaxed ten defect structures with PBEsol, and then, with r²SCAN, the best at each charge that the defect held. A relaxation stops, often at its first step in the second functional, once it is predicted to gain under 4 meV more in the first or 8 meV in the second, and that gain is counted. One that runs out of steps may have up to 50 meV left. The size correction (after Kumagai and Oba) uses a static permittivity of 21 to 22 by axis.", "Only its likeliest places were calculated, so a lower one may have been missed. Only the nearest neighbours are listed, so longer bonds may be left out."], "structure": {"origin_choice": 2, "cell": {"a": 7.724, "b": 10.88, "c": 23.077}, "sites": [["Sc", "16g", 0.125, 0.125, 0.042], ["Sc", "16g", 0.125, 0.125, 0.3762], ["Se", "16e", 0.3704, 0.125, 0.125], ["Se", "32h", 0.1198, 0.3722, 0.2066]], "relaxed_in": "r²SCAN", "starting_structure": "a calculated one from the Materials Project"}, "values": {"host_band_gap_eV": 1.71, "stable_charges": [0], "further_charges_may_be_stable": true, "transition_levels": []}, "ground_state": {"method": "r²SCAN", "program": "our DFT code", "energy_above_hull_meV_per_atom": 0, "magnetic_order": "none"}, "notes_on_the_results": {"notes": ["VASP then ran DD-RSH-CAM on one of the defect's structures and on the perfect cell, with the atoms held. Those are the states that were stable in r²SCAN or might become so, and the hybrid hasn't tested any other charge. The valence-band top is the perfect cell's highest level, moved by r²SCAN's step from its k-point to the true top, and the gap of 1.7 eV is DD-RSH-CAM's by our DFT code. DD-RSH-CAM's share of exact exchange falls from 100% at short range to 12% at long range, which is the inverse of the crystal's electronic permittivity, and is half way between at 0.4 Å.", "The defect is neutral at every Fermi level, with no level found in the gap. No positive state was found to be stable in the gap. No negative state was found to be stable in the gap.", "Counting from the valence-band top, the study from r²SCAN's energies, in HSE06's gap of 1.5 eV, has no level in the gap.", "At a charge of 0, it has 2 Se at 2.38 to 2.88 Å and 3 Sc at 2.65 to 2.89 Å, and one Se atom has moved 1.3 Å away from it.", "No run was made at a positive charge, since the search stops where PBEsol shows no level of the defect's own for more holes, so such a state isn't ruled out.", "The remaining notes are on the crystal's structure and ground state.", "At its size, the gap in r²SCAN is typically 20 to 40% too narrow, by our tests, and can be under half the real one."]}, "run_times": {"this_property": ["Our DFT code, r²SCAN DFPT permittivity and Born charges with their ground state (20 atoms, 48 k-points, further k-points of its own for the field's response): 1.9 min on 16 vCPUs (AMD EPYC).", "Our DFT code, RPA@r²SCAN dielectric matrix at one q-point with its ground state (20 atoms, 2 k-points, 2,022 empty bands, 150 eV screening cutoff): 77 s on 16 vCPUs (AMD EPYC).", "Our DFT code, DD-RSH-CAM single point (20 atoms, 32 k-points): 82 min on 32 vCPUs (AMD EPYC).", "Our DFT code, r²SCAN single point (20 atoms, 25 k-points): 17 s on 4 vCPUs (Intel Xeon Platinum 8488C).", "Our DFT code, HSE06 single point (20 atoms, 32 k-points): 48 min on 32 vCPUs (AMD EPYC).", "Our DFT code, r²SCAN single point with band energies (20 atoms, 63 k-points, bands at 4 k-points): 27 s on 4 vCPUs (AMD EPYC).", "Our DFT code, r²SCAN DFPT Γ-point phonons, permittivity and Born charges with their ground state (20 atoms, 48 k-points, further k-points of its own for the field's response): 8 s on one H100 GPU.", "pydefect, finite-size charge corrections, 4 runs: 3 s each on 4 vCPUs (AMD EPYC), summing to 12 s.", "Its runs, timed or not, include those on the perfect crystal, and the semilocal search for the defect's structures."]}}